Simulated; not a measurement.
{"property": "core-level binding energies and their shifts (XPS)", "molecule": "OMCTS", "molecule_name": "octamethylcyclotetrasiloxane", "structure_from": "One conformer of a single free molecule, which r²SCAN+rVV10 in our DFT code relaxed from the learned potential OrbMol's. Some such vapours are largely dimers, and some of these compounds may never have been made.", "definition": "A binding energy is the energy that takes one electron out of that atom's core shell, with the other electrons relaxed and the nuclei held, as in the main line of an X-ray photoelectron spectrum (XPS). It counts from the vacuum level. A shift is this line less the other, so that a positive one is a higher binding energy. Its initial-state part is the change in the depth of the shell's Kohn–Sham level without a hole, and its final-state part is the rest, which is negative where the hole is better screened. Satellites, multiplets and vibrations are left out.", "method": "Plane-wave PAW DFT in VASP 6.6.1, in r²SCAN, HSE06, RPBE and PBEsol, all on that one structure, with a cutoff of 450 eV, real-space projectors, Gaussian smearing of 0.05 eV and a cube 19 Å wide, with the Coulomb kernel cut off. The PAW files are C, Si_GW, O and H. Each energy is the difference of two self-consistent total energies, with and without the hole (ΔSCF). The hole is spherical and has no spin, and the rest of the core is frozen. The runs have no spin. The electron leaves the molecule. With a hole the bands' fillings are held, with few or no empty bands, so VASP's warnings of too few bands and of their order are expected. The energy is minimised until a step gains under 3 meV, or for at most 40 steps (twice, if those still gain over 30), in PBEsol from the ground state's orbitals, and then in each other functional from the last one's. That aims at the state which grows out of the ground state, though where the hole pulls an empty level down, electrons can drift into it. Charges are Bader's, from critic2, and count the hole's own. They're only a rough guide to a shift, since a hole makes its atom's basin swell, and the border between two atoms of one element moves easily.", "scale": "The calculation gives only differences, so each functional is made to match one measured line of each element, which no shift depends on: C 1s at 290.84 eV in CH4 gas (as given by Wang and Chong, 2025); Si 2p3/2 at 107.1 eV in SiH4 gas (our estimate from the 107.3 eV that Ozaki et al., 2016 give for Si 2p, which we take for the doublet's centre); O 1s at 539.9 eV in H2O gas (as given by Ozaki et al., 2016).", "known_errors": "Our lab check was on free molecules. r²SCAN missed 90 measured shifts between two gases or two atoms of one by 0.14 eV on average, or 7% of their mean size (HSE06 by 0.16 eV, RPBE by 0.21 eV and PBEsol by 0.17 eV), and by 0.8 at most, and had the right sign in 86 of the 86 of 0.2 eV or more. That met our own marks. On the molecules by which we chose the PAW files, r²SCAN's shifts differed on average from those of all-electron PySCF, whose whole core relaxes, by 0.05 eV for C (1%; 10 molecules; 0.03 eV in the final-state part alone), 0.18 eV for Si (7%; 6 molecules; 0.11 eV in the final-state part alone) and 0.03 eV for O (2%; 8 molecules; 0.05 eV in the final-state part alone). A line also depends on its structure: bonds 0.02 Å shorter moved one molecule's Hf 4f by 0.22 eV.", "lines": [{"line": "C 1s", "atom": "C1", "which_is": "C bonded to 3 H and Si", "atoms_like_it_with_itself": 8, "bond_lengths_ang": {"H": [1.09, 1.09, 1.09], "Si": [1.85]}, "binding_energy_eV": {"r²SCAN": 289.77, "HSE06": 289.79, "RPBE": 289.73, "PBEsol": 289.81}, "shifts": [{"from": "free CH4's C bonded to 4 H", "eV": {"r²SCAN": -1.07, "HSE06": -1.05, "RPBE": -1.11, "PBEsol": -1.03}, "initial-state_part_in_r²SCAN_eV": -0.19, "final-state_part_in_r²SCAN_eV": -0.88}], "in_r²SCAN": {"bader_charge_without_and_with_the_hole_e": [-0.78, -1.41]}}, {"line": "Si 2p3/2", "atom": "Si2", "which_is": "Si bonded to 2 O and 2 C", "atoms_like_it_with_itself": 4, "bond_lengths_ang": {"O": [1.64, 1.64], "C": [1.85, 1.85]}, "binding_energy_eV": {"r²SCAN": 106.89, "HSE06": 106.9, "RPBE": 106.72, "PBEsol": 106.79}, "shifts": [{"from": "free SiH4's Si bonded to 4 H", "eV": {"r²SCAN": -0.21, "HSE06": -0.2, "RPBE": -0.38, "PBEsol": -0.31}, "initial-state_part_in_r²SCAN_eV": 0.25, "final-state_part_in_r²SCAN_eV": -0.46}], "in_r²SCAN": {"bader_charge_without_and_with_the_hole_e": [3.03, 2.62]}}, {"line": "O 1s", "atom": "O3", "which_is": "O bonded to 2 Si", "atoms_like_it_with_itself": 4, "bond_lengths_ang": {"Si": [1.64, 1.64]}, "binding_energy_eV": {"r²SCAN": 537.1, "HSE06": 537.03, "RPBE": 536.9, "PBEsol": 537.12}, "shifts": [{"from": "free H2O's O bonded to 2 H", "eV": {"r²SCAN": -2.8, "HSE06": -2.87, "RPBE": -3.0, "PBEsol": -2.78}, "initial-state_part_in_r²SCAN_eV": -0.69, "final-state_part_in_r²SCAN_eV": -2.11}], "in_r²SCAN": {"bader_charge_without_and_with_the_hole_e": [-1.64, -0.92]}}], "agreement_of_the_functionals": {"shifts_whose_sign_they_agree_on": 3, "shifts_whose_sign_they_disagree_on": 0, "their_mean_span": "0.16 eV, or 12% of the shifts' mean size"}, "structure": {"about": "In Å. The atoms with lines are numbered.", "atoms": ["C1 0.00 0.00 0.00", "Si2 -5.78 0.36 0.62", "O3 -5.08 -0.75 -0.35", "C -1.65 0.94 2.43", "Si -1.69 0.36 0.67", "O -2.36 1.51 -0.28", "Si -3.72 2.43 -0.31", "C -3.36 4.10 0.40", "C -4.31 2.51 -2.07", "O -4.87 1.72 0.63", "C -7.45 0.75 -0.07", "C -5.86 -0.27 2.37", "Si -3.72 -1.67 -0.38", "C -4.11 -3.36 0.28", "C -3.10 -1.70 -2.12", "O -2.60 -0.99 0.61", "H -1.03 1.83 2.55", "H -2.66 1.19 2.77", "H -1.26 0.17 3.10", "H 0.64 0.89 0.03", "H -0.06 -0.33 -1.04", "H 0.49 -0.79 0.57", "H -2.57 4.60 -0.16", "H -4.24 4.73 0.39", "H -3.02 4.00 1.44", "H -3.54 2.92 -2.73", "H -5.20 3.14 -2.17", "H -4.56 1.51 -2.44", "H -8.09 -0.14 -0.09", "H -7.37 1.11 -1.10", "H -7.96 1.52 0.51", "H -4.86 -0.53 2.72", "H -6.48 -1.16 2.44", "H -6.27 0.48 3.04", "H -4.88 -3.85 -0.32", "H -3.22 -4.00 0.27", "H -4.46 -3.30 1.31", "H -2.84 -0.69 -2.45", "H -3.85 -2.09 -2.81", "H -2.21 -2.32 -2.22"]}, "run_times": ["the ground state of a molecule in VASP, in PBEsol and then RPBE and then r²SCAN and then HSE06 (40 atoms): 396 s on 16 vCPUs (AMD EPYC).", "a core hole of a molecule in VASP, in PBEsol and then RPBE and then r²SCAN and then HSE06, 3 runs (40 atoms): 347 to 480 s each on 16 vCPUs (AMD EPYC)."]}